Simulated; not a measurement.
{"formula": "Ba3YbRu2O9", "space_group": "P6_3/mmc", "property": "optical response and colour of a metal", "method": {"name": "r²SCAN", "program": "dft", "known_error": "In our tests on 21 metals, its reflectance near 633 nm missed the measured one by 4 percentage points in the median, but by 19 to 28 in copper, TiN and AuAl₂, and in an earlier test by 38 in VN."}, "notes": ["The spectrum is that of independent particles, without local fields or spin–orbit coupling. The free electrons' damping isn't calculated, but taken as 0.1 eV. The transitions between bands are smeared by 0.1 eV, and their lifetimes, which would smooth peaks and dips, are left out.", "A reflectance is a flat surface's at normal incidence, and the colour is that of its mirror reflection in daylight. They and ε are means over polarisations. The film is free-standing and has that mean ε, and the sunlight is AM1.5G. The sphere is far smaller than the wavelength, and a value for a range is a mean over photon energy.", "The remaining notes are on the crystal's structure and ground state.", "r²SCAN binds trivalent Yb too weakly, by about 0.6 eV for each Yb atom beyond its usual error, and divalent YbCl₂ by 0.4, in our tests against measurement. It also puts Yb's filled 4f levels too high, which narrows the gap of a compound of divalent Yb or closes it.", "r²SCAN can give a metal moments that are too large, or that the real one lacks, and can choose the wrong order."], "caution": "Some of these results are doubtful; see the notes after them.", "values": {"unscreened_plasma_energy_of_free_electrons_eV": null, "polarisation_of_plasmon_and_onset": "none, as they are those of the mean ε", "lowest_plasmon_eV": null, "interband_onset_eV": null, "reflectance_percent": {"450 nm": 19, "550 nm": 18, "633 nm": 18, "650 nm": 18}, "permittivity_at_633_nm": {"ε1": 4.9, "ε2": 1.9}, "interband_ε2": {"0.5 eV": 2.3, "0.75 eV": 1.1, "1 eV": 3.4, "1.25 eV": 2.1, "1.5 eV": 5.9, "2 eV": 1.8, "3 eV": 2.7, "5 eV": 2.6}, "colour_CIELAB": {"L*": 50, "a*": -2, "b*": -2, "C*": 3}, "sunlight_absorbed_by_an_opaque_piece_percent": 79, "daylight_through_a_10_nm_film_percent": 77, "width_of_hyperbolic_range_eV": 0.0, "absorption_of_a_small_sphere_in_water_um2_per_um3": {"400 to 700 nm": 7.6, "700 to 1350 nm": 4.2}, "mean_interband_ε2_from_800_to_2500_nm": 2.7}, "structure": {"cell": {"a": 5.893, "c": 14.365}, "sites": [["Ba", "2b", 0, 0, 0.25], ["Ba", "4f", "1/3", "2/3", 0.0967], ["Yb", "2a", 0, 0, 0], ["Ru", "4f", "1/3", "2/3", 0.6604], ["O", "6h", 0.5116, 0.0232, 0.25], ["O", "12k", 0.1748, 0.3496, 0.5875]], "relaxed_in": "r²SCAN", "starting_structure": "a measured one from the Crystallography Open Database"}, "ground_state": {"method": "r²SCAN", "program": "dft", "energy_above_hull_meV_per_atom": 0, "magnetic_order": "ferrimagnetic", "kind_of_order_is_decided_in_this_method": false}, "notes_on_the_results": {"notes": ["In this method it is a semimetal, whose few free carriers depend on how the Fermi level is smeared. Their plasma energy comes out under 0.1 eV, which is too rough to count as a value, and the plasmon gets none either.", "Up to 8 eV, the mean ε₂ of the transitions between bands has 5 peaks, of which the lowest in energy and the most prominent are 6.1 at 1.5 eV, 3.6 at 4.7 eV, 5.3 at 5.6 eV and 6.6 at 7.1 eV. It is already over 1 at 0.3 eV, the lowest energy that is looked at, so no onset is given.", "At 633 nm, depending on the polarisation, it reflects 19% across c and 16% along c, a contrast of 3 points.", "Between 0.5 and 5 eV, a small sphere of it in water absorbs with its most prominent peak at 1.72 eV, where its cross-section for each volume is 12 μm² per μm³ and ε is −0.91 + 5.0i for the polarisation that absorbs most. By 5 eV that cross-section has risen further, to 15. The sphere's plasmon needs ε₁ near −3.5 and a small ε₂.", "From 1.61 eV to 1.75 eV, ε₁ is negative for one polarisation and positive for another, and that is the widest of several such stretches. But to count as hyperbolic it has to be larger in size than ε₂ in both, and no such range is 0.05 eV wide. Within that stretch it comes nearest at 1.68 eV, where ε is 6.0 + 1.6i across c and −1.8 + 7.2i along c.", "These are the figures of the magnetic order that is given, and can change much with that order. The plasma energy and colour can be far off if the moments are false. Correlation, which makes the electrons of a narrow f band heavier, is left out, so the real plasma energies are probably lower. Its magnetic order, with its orbitals, has less symmetry than the structure, and so adds to any difference between polarisations. Domains, or warmth, would average that part out. r²SCAN misplaces the f levels of Yb, so the transitions from or to them are unreliable.", "The remaining notes are on the crystal's structure and ground state.", "The magnetic order is undecided, since the lowest states are too close to rank with confidence.", "With an open 4f shell on Yb, the crystal may really have a gap: in our tests r²SCAN left none in NaYbS₂, to which HSE06 gave 2.2 eV.", "The ground state leaves out spin–orbit coupling, which is strong on Ru, and can change or remove the moments, and with them the order and any gap.", "A further run with spin–orbit coupling ended with markedly other moments than the ground state's, which may or may not be the coupling's doing."]}, "run_times": {"this_property": ["r²SCAN single point with independent-particle optics (30 atoms, 400 k-points, 192 empty bands, k·p interpolation between the k-points, spin-polarised): 2.2 h on 16 vCPUs (AMD EPYC)."]}}